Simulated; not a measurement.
{"formula": "Sn5As4P", "space_group": "I4/mmm", "property": "Mössbauer parameters", "of": {"nucleus": "119Sn"}, "method": {"name": "r²SCAN", "program": "dft", "known_error": "In our tests its isomer shifts missed 27 measured ones by 0.12 mm/s on average, and its splittings were typically a quarter off, and too large for tin(II)."}, "notes": ["The parameters are for atoms at rest. Velocities are for the γ ray of 23.87 keV. The splitting has the sign of eQVzz, for the excited level's tabulated quadrupole moment Q of −132 mb (Stone, IAEA, INDC(NDS)-0833, 2021). A site's number counts its element's sites in the structure's order.", "The isomer shift is against CaSnO₃ or SnO₂, from the density at the nucleus by a straight line that is fitted to the measured shifts of 27 sites. How well it ranks similar crystals hasn't been tested.", "Spin–orbit coupling is left out, which can move the gradients at and beside Sn. In our tests it moved some heavy elements' by next to nothing, and Bi's in Bi₂Se₃ by over half."], "values": {"sites": {"Sn1": {"isomer_shift_mm_per_s": 2.53, "quadrupole_splitting_mm_per_s": 0.32, "Vzz_1e21_V_per_m2": -3.91, "asymmetry": 0, "Vzz_axis": "along c (towards a neighbouring As)"}, "Sn2": {"isomer_shift_mm_per_s": 2.51, "quadrupole_splitting_mm_per_s": -0.02}, "Sn3": {"isomer_shift_mm_per_s": 2.52, "quadrupole_splitting_mm_per_s": -0.07, "Vzz_1e21_V_per_m2": 0.89, "asymmetry": 0, "Vzz_axis": "along c (along its bonds to As and P)"}}, "mean_isomer_shift_mm_per_s": 2.52}, "structure": {"cell": {"a": 4.042, "c": 28.532}, "sites": [["Sn", "2a", 0, 0, 0], ["Sn", "4e", 0, 0, 0.2005], ["Sn", "4e", 0, 0, 0.403], ["As", "4e", 0, 0, 0.0994], ["As", "4e", 0, 0, 0.3006], ["P", "2b", 0, 0, 0.5]], "relaxed_in": "r²SCAN", "starting_structure": "a calculated one from the Alexandria database"}, "ground_state": {"method": "r²SCAN", "program": "dft", "energy_above_hull_meV_per_atom": 37, "magnetic_order": "none"}, "notes_on_the_results": {"notes": ["At Sn2, a coarser mesh of k-points changes the quadrupole splitting by 0.01 mm/s.", "So its gradient, in 10²¹ V/m², isn't given as a value: Vzz = +0.27 along c (towards a neighbouring As) and η = 0.", "At Sn3, a coarser mesh of k-points changes the quadrupole splitting by 0.01 mm/s.", "By Löwdin's projections, Sn1's valence shell holds 1.57 s and 2.06 p electrons, of which the p orbital along the axis of Vzz holds 0.70 electrons, and the two across it 0.68 each on average; Sn2's valence shell holds 1.55 s and 2.11 p electrons, of which the p orbital along the axis of Vzz holds 0.70 electrons, and the two across it 0.70 each on average; Sn3's valence shell holds 1.55 s and 2.09 p electrons, of which the p orbital along the axis of Vzz holds 0.69 electrons, and the two across it 0.70 each on average. These counts move charge from anions to cations, so they compare only between sites with like neighbours, and to about 0.03 electron. In our tests an imbalance of under 0.2 electron followed the gradient poorly. In a few test crystals an s electron was worth about +3.6 mm/s of shift, and a p electron −0.4."]}, "run_times": {"this_property": ["r²SCAN single point with electric field gradients, 2 runs (10 atoms): 10 s (1,024 k-points) and 12 s (1,600 k-points) on 16 vCPUs (AMD EPYC).", "r²SCAN single point (10 atoms, 400 k-points): 28 s on 4 vCPUs (AMD EPYC).", "Together these used 7.7 vCPU-minutes."]}}